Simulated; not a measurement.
{"formula": "NiO", "space_group": "Fm-3m", "property": "the paramagnet's gap, local moment and mass enhancement, from its frontier d bands alone", "method": {"name": "DMFT on the frontier bands, starting from the crystal as relaxed in r²SCAN+U (U = 2.4 eV on Ni)", "program": "w2dynamics 1.1.5; Quantum ESPRESSO 7.5; our DFT code; TRIQS 4.0.2", "settings": {"bands": "r2scan", "kelvin": 600}, "run_in": "r²SCAN+DMFT on the frontier bands at 600 K", "by_quantity": ["band gap: r²SCAN+DMFT on the frontier bands at 600 K, paramagnetic"], "in_general": "Dynamical mean-field theory, by quantum Monte Carlo without magnetic order, on only the r²SCAN d bands at the Fermi level, which must stand apart. U and J come from the constrained RPA, raised by 15% (PBEsol's by 30%) where only some d orbitals count. Only density–density terms are kept. Correlations between atoms, spin–orbit coupling and other bands, which may narrow a gap, are left out. Quantum ESPRESSO gives the bands, our DFT code U and J, w2dynamics the impurity's solution, and TRIQS the lattice sums. Our own scripts choose the bands, run the loop, fit the self-energy, and derive gaps, masses and γ.", "caveats": ["Whether and by how much the calculated U and J are raised was chosen here to suit measured gaps and heat capacities, perhaps including this crystal's."]}, "caution": "Some of these results are doubtful; see the notes after them.", "values": {"paramagnet's_state_by_DMFT_on_the_frontier_bands_(insulator_semimetal_bad_metal_damped_metal_or_Fermi_liquid)": "insulator", "paramagnet's_gap_by_DMFT_on_the_frontier_bands_in_eV": 5.0, "gap_clear_of_the_other_bands_in_DMFT_on_the_frontier_bands": false, "mass_enhancement_by_DMFT_on_the_frontier_bands": null, "electronic_heat_capacity_coefficient_γ_by_DMFT_on_the_frontier_bands_per_formula_unit_in_mJ/(mol_K²)": null, "paramagnet's_lasting_local_moment_along_one_axis_by_DMFT_on_the_frontier_bands_in_μB": 2.0, "instantaneous_local_moment_along_one_axis_by_DMFT_on_the_frontier_bands_in_μB": 1.98}, "structure": {"cell": {"a": 4.183}, "sites": [["Ni", "4a", 0, 0, 0], ["O", "4b", 0.5, 0.5, 0.5]], "relaxed_in": "r²SCAN+U (U = 2.4 eV on Ni)", "starting_structure": "a measured one from the Crystallography Open Database"}, "notes_on_the_results": {"notes": ["DMFT of the paramagnet at 600 K, by w2dynamics and TRIQS on Ni's d bands alone, which in Quantum ESPRESSO's r²SCAN (with PBEsol's pseudopotentials) without spin are 4.41 eV wide and hold 8 electrons in five orbitals on each Ni. The constrained RPA, by our DFT code, gives U = 6.5 and J = 0.65 eV.", "The paramagnet is an insulator, with a gap of 5.0 eV, where the bands have none. That counts these bands alone. In r²SCAN the nearest others lie 3.2 eV below the Fermi level and 2.2 eV above it, so some may fall within the gap and narrow it.", "The number of electrons on each Ni fluctuates by ±0.16. Electrons in each orbital, lowest level first: t₂g 2.00 × 3; eg 1.00 × 2. The bands have 1.98 and 1.03. Three of the orbitals exchange electrons with the neighbours too seldom to be sampled, and take the free ion's self-energy (Hubbard-I).", "Its moment is 1.98 μB at any instant, as a root mean square along one axis, and 1.98 μB of that lasts rather than being screened. The states peak at roughly −3.9 and +3.3 eV from the middle of the gap."], "on_the_method": {"caveats": ["The paramagnet is an insulator, with a gap of 5.0 eV, where the bands have none. That counts these bands alone."]}}, "run_times": {"this_calculation": ["Quantum ESPRESSO, r²SCAN ground state and orbital-projected bands (2 atoms): 15 s on 16 vCPUs (AMD EPYC)."]}}